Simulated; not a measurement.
{"material": "amorphous Sb₁₉Ge₇Te₄₄S₃₀", "family": "selector and phase-change alloys", "design": {"base": "Te", "second": "Ge", "second_percent": 7, "third": "S", "third_percent": 30, "fourth": "Sb", "fourth_percent": 19}, "nominal_atomic_percent": {"Ge": 7.0, "S": 30.0, "Sb": 19.0, "Te": 44.0}, "method": "One cell of this glass, which learned potentials quenched from the melt and DFT then relaxed. One cell's values scatter about the glass's. The melts were cooled under a load, which was chosen to bring six trial glasses near their measured densities. So fast a quench leaves more disorder than a real glass has, and the composition may really crystallise or unmix. VASP then calculated the cells in r²SCAN+rVV10 at one k-point, without spin. A cell counts as relaxed if no force is over 0.15 eV/Å. A learned potential proposes how the ions follow a strain or a field, and directions in which it slides are pinned. That can leave one cell's modulus a fifth too high. The moduli are Voigt's averages, an upper bound. Neighbours are counted within 0.4 Å of the sum of their covalent radii but not across four-membered rings, and their means are over the atoms. The mean bond length averages each kind of bond's median. The formation energy is from the elements' crystals and molecules, whose runs had their own cutoff and k-meshes, with no correction. The electrons' responses are plain r²SCAN's. The spectrum is of independent electrons on a finer mesh, with the empty bands raised by HSE06's shift. Tauc's line is fitted where α is 100,000 to 400,000 per cm. The index is at 1550 nm, from that spectrum alone. The index leaves out the defects' absorption, below the Tauc gap or under 0.25 eV in r²SCAN. A nearly gapless cell's index can be a fifth from the others'.", "check_against_measurements": {"summary": "Against measurements on chalcogenide films and glasses, this method's mean error, and its root-mean-square error in a change, were: density 3% low and 4% (32 cases, and 1 with no value); Young's modulus 14% low and 20% (32 cases); index 7% high and 11% (18 cases); dielectric constant κ 4% high and 24% (8 cases, and 2 with no value); Tauc gap 22% low and 29% (27 cases). Over amorphous materials of all sorts, they were 1% high and 2% for 50 bond lengths, and 1% high and 13% for 53 coordination numbers. Between like materials the Tauc gap did no better than predicting no change. There were too few cases to judge dielectric constant κ. No formation energy or thermal conductivity was compared.", "properties": {"density": {"bar": "met", "least_change_taken_as_resolved": "10%"}, "Young's modulus": {"bar": "missed, with an error in a change of 20%, against a bar of 13% and 44% for predicting no change", "least_change_taken_as_resolved": "22%"}, "refractive index": {"bar": "missed, with an error in a change of 11%, against a bar of 3.5% and 22% for predicting no change", "least_change_taken_as_resolved": "13%"}, "mean bond length": {"bar": "missed, with an error in a change of 2.7% among films, against a bar of 2% and 22% for predicting no change", "least_change_taken_as_resolved": "4%"}, "mean coordination number": {"bar": "missed, with an error in a change of 13% (15% among films), against a bar of 10% and 69% for predicting no change", "least_change_taken_as_resolved": "17%"}}, "failed": {"Tauc gap, between like materials": "an error in a change of 29%, against a bar of 9% and 24% for predicting no change"}}, "atoms_in_the_cell": {"Ge": 7, "S": 31, "Sb": 20, "Te": 45}, "density_g_per_cm3": 4.862, "youngs_modulus_gpa": 19.923, "mean_coordination": 2.427, "mean_bond_length_angstrom": 2.609, "formation_energy_ev_per_atom": -0.088, "bulk_modulus_gpa": 15.563, "shear_modulus_gpa": 7.742, "failures": [], "structure_from_the_learned_potential": {"cubic_cell_side_angstrom": 14.719, "positions_angstrom": {"Ge": [[12.135, 11.069, 0.927], [13.875, 13.077, 13.516], [4.323, 0.702, 1.713], [3.22, 9.417, 2.21], [3.469, 6.065, 6.851], [5.37, 4.743, 13.596], [10.206, 1.659, 3.899]], "S": [[10.933, 9.163, 0.662], [6.739, 12.285, 3.477], [2.517, 0.838, 0.429], [1.397, 6.77, 6.415], [8.765, 6.943, 9.519], [2.225, 0.76, 11.469], [12.16, 11.672, 13.47], [3.341, 3.911, 13.189], [13.679, 14.254, 11.651], [11.612, 1.857, 2.174], [5.395, 8.96, 2.564], [10.605, 4.089, 10.069], [6.094, 14.452, 0.716], [3.546, 14.308, 3.481], [13.752, 14.47, 0.484], [3.47, 3.839, 6.698], [2.049, 9.314, 4.089], [8.261, 0.718, 3.465], [3.419, 11.488, 1.496], [0.008, 0.318, 3.481], [6.782, 3.085, 13.336], [4.089, 11.495, 5.701], [5.259, 2.663, 2.149], [4.946, 9.238, 13.938], [5.482, 5.898, 0.748], [1.066, 11.966, 13.629], [5.948, 6.379, 12.124], [12.098, 5.865, 7.543], [4.923, 6.541, 5.233], [14.055, 6.861, 3.567], [7.029, 4.296, 7.328]], "Sb": [[3.686, 10.813, 8.067], [7.464, 1.82, 1.286], [6.832, 7.612, 14.139], [11.246, 6.457, 9.817], [1.783, 6.824, 3.929], [1.919, 1.16, 4.704], [4.393, 1.74, 12.532], [5.546, 4.063, 5.368], [12.842, 8.045, 6.629], [1.167, 13.827, 1.696], [5.334, 10.253, 11.74], [8.311, 4.925, 10.916], [12.703, 4.046, 2.874], [0.21, 1.492, 12.562], [5.89, 11.159, 1.429], [6.302, 10.656, 5.214], [1.916, 12.367, 11.361], [3.866, 0.425, 8.453], [14.126, 7.854, 1.269], [7.898, 1.992, 7.161]], "Te": [[10.601, 1.938, 12.277], [14.582, 14.666, 8.133], [10.049, 3.994, 5.045], [10.889, 11.084, 4.61], [13.507, 8.342, 12.691], [2.169, 3.614, 3.246], [10.452, 4.038, 14.523], [8.064, 4.655, 3.058], [9.039, 10.449, 14.473], [5.819, 8.898, 8.337], [1.887, 13.316, 6.841], [0.858, 6.582, 12.253], [13.543, 10.247, 10.513], [2.645, 9.648, 11.074], [0.156, 8.705, 8.604], [13.497, 11.449, 5.563], [9.667, 12.487, 10.684], [9.89, 14.689, 14.136], [12.09, 2.55, 6.861], [7.944, 13.442, 12.616], [13.042, 4.845, 13.797], [12.733, 12.193, 8.114], [7.718, 12.116, 7.227], [13.945, 2.927, 10.223], [14.292, 3.424, 5.193], [9.696, 6.304, 13.033], [10.741, 12.716, 2.361], [10.47, 0.296, 9.794], [11.312, 0.178, 5.722], [2.173, 7.504, 0.705], [14.624, 5.805, 9.785], [8.504, 8.59, 3.872], [0.205, 3.722, 1.096], [14.322, 10.545, 2.184], [8.852, 7.562, 6.362], [10.578, 9.447, 7.6], [9.632, 6.708, 2.12], [1.293, 2.495, 8.366], [5.707, 12.675, 9.094], [4.462, 12.885, 12.485], [7.62, 1.466, 9.898], [4.283, 6.777, 9.172], [8.764, 9.289, 11.991], [5.504, 0.77, 6.159], [5.016, 2.768, 9.934]]}}, "structure_relaxed_by_dft": {"cubic_cell_side_angstrom": 14.897, "positions_angstrom": {"Ge": [[12.259, 11.288, 0.97], [14.044, 13.177, 13.626], [4.265, 0.789, 1.764], [3.318, 9.719, 2.085], [3.461, 6.023, 6.687], [5.454, 4.796, 13.807], [9.991, 1.609, 4.194]], "S": [[11.131, 9.324, 0.78], [6.853, 12.492, 3.486], [2.481, 0.841, 0.441], [1.472, 6.896, 6.168], [8.899, 6.752, 9.656], [2.306, 0.759, 11.647], [12.3, 11.797, 13.663], [3.413, 3.957, 13.378], [13.887, 14.362, 11.745], [11.394, 1.854, 2.462], [5.462, 9.164, 2.513], [11.118, 4.265, 10.453], [6.044, 14.716, 0.794], [3.577, 14.494, 3.53], [13.937, 14.543, 0.46], [3.399, 3.804, 6.264], [2.099, 9.549, 3.925], [7.975, 0.87, 3.716], [3.632, 11.792, 1.38], [14.886, 0.243, 3.43], [6.794, 3.045, 13.627], [4.213, 11.61, 5.735], [5.136, 2.788, 2.147], [5.154, 9.414, 14.05], [5.567, 5.995, 0.754], [1.051, 12.031, 13.73], [6.139, 6.322, 12.279], [12.16, 5.945, 7.563], [5.093, 6.523, 5.239], [14.395, 6.936, 3.293], [6.928, 4.262, 7.469]], "Sb": [[3.77, 10.92, 8.086], [7.393, 1.886, 1.409], [6.935, 7.671, 14.26], [11.407, 6.663, 9.847], [1.923, 7.031, 3.704], [1.885, 1.023, 4.754], [4.486, 1.781, 12.827], [5.725, 4.072, 5.325], [12.94, 8.067, 6.585], [1.187, 13.912, 1.634], [5.473, 10.424, 11.812], [8.841, 4.915, 11.321], [12.427, 3.988, 3.252], [0.226, 1.458, 12.605], [6.089, 11.338, 1.418], [6.469, 10.896, 5.268], [1.969, 12.528, 11.485], [3.793, 0.499, 8.726], [14.351, 8.153, 1.145], [7.829, 1.949, 7.353]], "Te": [[10.844, 1.961, 12.6], [14.747, 14.832, 8.051], [10.02, 4.012, 5.289], [10.955, 11.226, 4.64], [13.773, 8.371, 12.656], [1.722, 3.76, 3.212], [11.134, 4.294, 14.717], [8.252, 4.792, 3.141], [9.159, 10.426, 14.754], [5.669, 8.771, 8.291], [1.926, 13.581, 6.727], [1.011, 6.754, 12.071], [13.792, 10.306, 10.519], [2.793, 9.827, 11.121], [0.105, 8.759, 8.55], [13.581, 11.614, 5.574], [9.723, 12.696, 11.059], [10.017, 0.061, 14.499], [12.028, 2.344, 7.143], [8.05, 13.783, 12.943], [13.859, 4.842, 14.33], [13.035, 12.558, 8.141], [7.841, 12.379, 7.323], [14.355, 2.909, 10.155], [14.134, 3.242, 5.445], [10.121, 6.621, 13.332], [10.771, 12.885, 2.395], [10.628, 0.263, 10.135], [11.114, 0.04, 5.939], [2.197, 8.0, 0.42], [14.752, 5.844, 9.746], [8.544, 8.712, 3.949], [14.619, 2.955, 1.461], [14.432, 10.776, 2.286], [8.906, 7.791, 6.477], [10.76, 9.523, 7.668], [9.917, 6.851, 2.366], [1.664, 2.757, 8.42], [5.801, 12.707, 9.181], [4.548, 13.049, 12.526], [7.772, 1.527, 10.127], [4.11, 6.676, 9.108], [8.957, 9.311, 12.23], [5.421, 0.747, 6.409], [5.119, 2.714, 10.181]]}}, "run_times": ["melt and quench on a learned NEP in LAMMPS, and an anneal on PET-MAD-S 1.6, 6 runs (97 to 103 atoms): 1,290 to 1,714 s each on 4 vCPUs (AMD EPYC).", "r²SCAN+rVV10 relaxation in VASP, 6 runs (97 to 103 atoms): 797 to 7,176 s each on 16 vCPUs (AMD EPYC, Intel Xeon).", "r²SCAN response to a field in VASP, with no result, 2 runs: 61 to 247 s each on 16 vCPUs (AMD EPYC, Intel Xeon).", "r²SCAN+rVV10 elastic constants in VASP, 6 runs (97 to 103 atoms): 979 to 2,709 s each on 16 vCPUs (AMD EPYC, Intel Xeon).", "HSE06 levels in VASP, 4 runs (97 to 103 atoms): 198 to 347 s each on 16 vCPUs (AMD EPYC).", "r²SCAN optical spectrum in VASP, 4 runs (97 to 103 atoms): 805 to 2,254 s each on 16 vCPUs (AMD EPYC).", "r²SCAN response to a field in VASP, 2 runs (97 to 103 atoms): 3,094 to 4,982 s each on 16 vCPUs (AMD EPYC).", "r²SCAN+rVV10 force constants in VASP, 2 runs (97 to 103 atoms): 573 to 762 s each on 16 vCPUs (Intel Xeon)."]}